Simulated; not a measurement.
{"formula": "ScCr2VO6", "space_group": "R3", "property": "quasiparticle band gap", "method": {"name": "G₀W₀ from r²SCAN, without phonons or spin–orbit coupling, but for the values that name the coupling", "program": "VASP 6.6.1", "known_error": "In our tests on 16 magnetic insulators of 3d metals, G₀W₀ from r²SCAN missed the measured gap, mostly an optical one, by 0.35 eV on average and by 1.1 at worst, and was usually too narrow."}, "notes": ["VASP gives the quasiparticle levels, in the ground state's magnetic order, and our own scripts extrapolate them in k-points and basis and interpolate them between k-points.", "Coordinates of k are in the reciprocal axes of the conventional cell.", "The remaining notes are on the crystal's structure and ground state.", "r²SCAN+U can choose the wrong magnetic order, or give one to a crystal that really has none."], "caution": "Some of these results are doubtful; see the notes after them.", "structure": {"cell": {"a": 5.085, "c": 13.76}, "sites": [["Sc", "3a", 0, 0, 0], ["Cr", "3a", 0, 0, 0.2044], ["Cr", "3a", 0, 0, 0.7087], ["V", "3a", 0, 0, 0.5074], ["O", "9b", 0.031, 0.353, 0.7785], ["O", "9b", 0.0475, 0.6888, 0.2761]], "relaxed_in": "r²SCAN+U (U = 1 eV on Cr and 1 eV on V)", "starting_structure": "a calculated one from the Alexandria database"}, "values": {"band_gap_eV": 1.74, "gap_type": "direct, or nearly so", "valence_top_at": "near k = (0.33, 0.25, 0.83)", "conduction_bottom_at": "near k = (0.33, 0.25, 0.83)", "least_direct_gap_eV": 1.74, "numerical_error_eV": 0.08, "band_gap_with_spin_orbit_eV": 1.74, "band_gap_in_r²SCAN_eV": 0.94, "distance_between_the_two_spins'_valence_tops_eV": 1.12, "distance_between_the_two_spins'_conduction_bottoms_eV": 0.78, "quasiparticle_weight_at_valence_top": 0.68, "quasiparticle_weight_at_conduction_bottom": 0.66}, "ground_state": {"method": "r²SCAN+U", "program": "our DFT code", "energy_above_hull_meV_per_atom": 32, "band_gap_eV": 1.58, "magnetic_order": "ferrimagnetic"}, "notes_on_the_results": {"notes": ["The d orbitals of Cr and V are filled as in the ground state, but neither r²SCAN nor G₀W₀ has a U.", "Both edges belong to the majority spin.", "Other k-points, in another valley or along a flat band, lie so near an edge in energy that whether the gap is direct is too close to tell.", "The valence top of the majority spin lies 1.12 eV above the other spin's, and the conduction bottom of the majority spin lies 0.78 eV below the other spin's. The two bottoms lie 0.60 eV apart in r²SCAN+U and 0.67 eV apart in r²SCAN.", "By their charge within the atoms' spheres, at the nearest k-points that were calculated, the states at the top are 70% V d and 11% O p, and those at the bottom 65% V d and 11% Cr d. Those at the other spin's bottom are 70% Cr d. In these runs r²SCAN's own gap is 0.94 eV. The electrons' permittivity ε∞, in the RPA on r²SCAN's orbitals, is 6.1 on the finest mesh. The quasiparticles' weights Z are 0.68 at the top and 0.66 at the bottom.", "Convergence: meshes of 8 and 16 k-points, with the screening and the empty bands cut off at 100 eV, put the two edge states 1.94 eV apart. Extrapolating the mesh changes that by −0.01 eV, and extrapolating the basis by −0.18 eV. These steps are numerical, and only their sum is G₀W₀'s gap. The basis's effect was found on a coarse mesh, with cutoffs of up to 400 eV, and carried to these states by a fit on their orbitals. The gap's numerical error is about ±0.08 eV, mostly from the basis. The error of the conduction bottoms' distance is about ±0.08 eV.", "With spin–orbit coupling and the spins along c, the gap is 1.74 eV and the two spins' conduction bottoms lie 0.77 eV apart. The shifts are those of like states in self-consistent r²SCAN+U, at the edges' k-points and others near them in energy. That run has a U of 4 eV, starts from the collinear filling of the d orbitals, and tries no other."]}, "run_times": {"this_property": ["VASP, G₀W₀@r²SCAN quasiparticle energies with ground states in r²SCAN+U and r²SCAN, 4 runs (10 atoms, spin-polarised): from 2.0 min (4 k-points, 272 bands, 100 eV screening cutoff) to 4.3 min (16 k-points, 272 bands, 100 eV screening cutoff) on 16 vCPUs (AMD EPYC), summing to 14 min.", "VASP, G₀W₀@r²SCAN quasiparticle energies with ground states in r²SCAN+U and r²SCAN (10 atoms, 4 k-points, 1,920 bands, 400 eV screening cutoff, spin-polarised): 18 min on 32 vCPUs (AMD EPYC).", "VASP, r²SCAN+U band energies with and without spin–orbit coupling, including ground states in r²SCAN+U and r²SCAN (10 atoms, 4 k-points, spin-polarised): 6.9 min on 16 vCPUs (Intel Xeon).", "Together these used 15 vCPU-hours."]}}